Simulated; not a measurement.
{"formula": "GdY3V4O16", "space_group": "C222", "property": "effective masses", "method": {"name": "r²SCAN without spin–orbit coupling or phonons, as the bare bands' conductivity masses, averaged over each edge's carriers at 300 K", "program": "The DFT code and BoltzTraP2 26.3.1", "known_error": "We have no test on magnets or on bands as narrow as its holes', whose masses depend strongly on the functional, and whose real carriers often hop as small polarons."}, "notes": ["A carrier's mass is the harmonic mean over directions.", "The distance to the next band is the least at one k-point, among the states within 0.1 eV of the edge.", "A density-of-states mass is that of one band with both spins which would hold as many carriers.", "Spin–orbit coupling on its heavy atoms can change the masses markedly.", "The moments are held in their order, which a real crystal may have lost at 300 K. Another order, even of nearly the same energy, can halve or double a heavy mass.", "The calculated cell is nearly 2 copies of a smaller one. That folds the bands, so the next band can be the same one, brought from another wavevector.", "The remaining notes are on the crystal's structure and ground state.", "In a wide-gap oxide of Ti, V, Nb, Ta, Mo or W, the gap in r²SCAN is typically 0 to 15% below the measured edge of absorption, by our tests.", "r²SCAN can choose the wrong magnetic order, or give one to a crystal that really has none."], "caution": "The crystal's structure or ground state is in some doubt; see the notes after the results.", "values": {"electron_mass_mₑ": 1.2, "electron_masses_by_direction_mₑ": {"along a": 1.0, "along b": 1.4, "along c": 1.4}, "electron_density_of_states_mass_mₑ": 0.91, "effective_density_of_conduction_states_at_300_K_per_cm3": 2.2e+19, "distance_to_the_next_conduction_band_of_its_spin_eV": 0.36, "distance_to_the_conduction_bottom_of_the_other_spin_eV": 0.03, "hole_mass_mₑ": 4.6, "hole_masses_by_direction_mₑ": {"along b": 3.6, "along c": 4.1, "along a": 7.3}, "hole_density_of_states_mass_mₑ": 6.0, "effective_density_of_valence_states_at_300_K_per_cm3": 3.7e+20, "distance_to_the_next_valence_band_of_its_spin_eV": 0.02, "distance_to_the_valence_top_of_the_other_spin_eV": 0.0}, "structure": {"cell": {"a": 6.298, "b": 10.111, "c": 10.114}, "sites": [["Gd", "2a", 0, 0, 0], ["Y", "2c", 0.5, 0, 0.5], ["Y", "4k", 0.25, 0.25, 0.2511], ["V", "2b", 0, 0.5, 0], ["V", "2d", 0, 0, 0.5], ["V", "4k", 0.25, 0.25, 0.7475], ["O", "8l", 0.0759, 0.1591, 0.8394], ["O", "8l", 0.0763, 0.3421, 0.6564], ["O", "8l", 0.1717, 0.4076, 0.0923], ["O", "8l", 0.1733, 0.0918, 0.4081]], "relaxed_in": "r²SCAN", "starting_structure": "a calculated one from the Materials Project"}, "ground_state": {"method": "r²SCAN", "program": "dft", "energy_above_hull_meV_per_atom": 1, "magnetic_order": "ferromagnetic", "kind_of_order_is_decided_in_this_method": false}, "notes_on_the_results": {"notes": ["The remaining notes are on the crystal's structure and ground state.", "The magnetic order is undecided, since the lowest states are too close to rank with confidence."]}, "run_times": {"this_property": ["r²SCAN single point with band energies, 6 runs (24 atoms, 128 k-points, spin-polarised): from 51 s (bands at 1 k-point) to 3.8 min (bands at 320 k-points) on 16 vCPUs, summing to 13 min.", "BoltzTraP2, band interpolation and Boltzmann transport (24 atoms, 20 bands, 489 irreducible k-points): 9 s on 4 vCPUs (AMD EPYC).", "Together these used 3.6 vCPU-hours."]}}